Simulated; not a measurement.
{"formula": "Sc4ZnGeC2", "space_group": "P-6m2", "property": "a calculation that gave no result", "of": {"calculation": "magnetocrystalline anisotropy", "settings": {"functional": "r2SCAN", "self-consistent": false}}, "method": {"name": "magnetocrystalline anisotropy, for the crystal as relaxed in r²SCAN", "program": "dft"}, "notes": ["The remaining notes are on the crystal's structure and ground state.", "r²SCAN can give a metal moments that are too large, or that the real one lacks, and can choose the wrong order."], "caution": "The crystal's structure or ground state is in some doubt; see the notes after the results.", "structure": {"cell": {"a": 3.334, "c": 14.004}, "sites": [["Sc", "2g", 0, 0, 0.3428], ["Sc", "2h", "1/3", "2/3", 0.1673], ["Zn", "1a", 0, 0, 0], ["Ge", "1d", "1/3", "2/3", 0.5], ["C", "2i", "2/3", "1/3", 0.2526]], "relaxed_in": "r²SCAN", "starting_structure": "a calculated one from the Open Quantum Materials Database"}, "ground_state": {"method": "r²SCAN", "program": "dft", "energy_above_hull_meV_per_atom": 109, "magnetic_order": "ferromagnetic", "kind_of_order_is_decided_in_this_method": false}, "notes_on_the_results": {"notes": ["The anisotropy is not settled, since the spins' response to spin–orbit coupling could not be solved.", "The remaining notes are on the crystal's structure and ground state.", "The magnetic order is undecided, since the lowest states are too close to rank with confidence."]}, "run_times": {"this_calculation": ["r²SCAN single point with force-theorem magnetic anisotropy, stopped by an error (8 atoms, 363 k-points, spin-polarised): 22 s on 16 vCPUs (AMD EPYC)."]}}